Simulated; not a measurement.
{"formula": "Na2CS3", "space_group": "C2/c", "property": "orbital make-up of the electronic states", "method": {"name": "r²SCAN, with Löwdin's projections of the states", "program": "our DFT code", "known_error": "In our tests on 61 crystals, our DFT code and VASP agreed within 0.05 eV on a centre and 1 point on a share nine times in ten, but another choice of orbitals often changes a share by 10 to 60% of itself, and typically moves a centre by 0.1 eV, or by 0.3 for an early metal's d and 0.7 for a metal's p."}, "notes": ["Our DFT code projects the states on free atoms' orbitals, made orthogonal by Löwdin's method, and our own script averages over energy, so counts and shares are approximate.", "A shell's centre is the mean energy of the middle 80% of its filled states, over all its element's atoms, and its marks are the means around their 10% and 90% points. Its count includes its share of the bonds, so a formally empty shell has one too.", "Energies are from the valence-band top, and states are counted down to −17 eV. A shell may have gaps between its marks, so its centre is a mean and needn't be a level. Weight in a distant band can pull a mark far out, and the centre too.", "The shares of the highest filled and the lowest empty state are means over any states that are degenerate with them. Those within 0.3 eV can differ, since a flatter band nearby can outweigh that state.", "The rest of the states lies in shells that aren't named, such as most elements' outer s, or in no orbital, as between the atoms. Most metals' empty p shells aren't projected on, so their neighbours' counts and shares take in part of that weight.", "The remaining notes are on the crystal's structure and ground state.", "The gap in r²SCAN is typically 20 to 30% too narrow, by our tests."], "values": {"filled_shells": {"C 2p": {"electrons_per_atom": 3.1, "centre_eV": null, "lower_mark_eV": null, "upper_mark_eV": -4.3}, "S 3p": {"electrons_per_atom": 4.6, "centre_eV": -2.46, "lower_mark_eV": -6.2, "upper_mark_eV": -0.6}}, "shares_within_0.3_eV_of_the_valence_band_top_percent": {"S 3p": 99, "the rest": 1}, "shares_within_0.3_eV_of_the_conduction_band_bottom_percent": {"C 2p": 47, "S 3p": 33, "the rest": 21}, "shares_of_the_highest_filled_state_percent": {"S 3p": 99, "the rest": 1}, "shares_of_the_lowest_empty_state_percent": {"C 2p": 48, "S 3p": 29, "the rest": 23}}, "structure": {"cell": {"a": 10.006, "b": 6.329, "c": 8.511, "beta": 107.14}, "sites": [["Na", "8f", 0.1293, 0.2013, 0.108], ["C", "4e", 0, 0.5886, 0.25], ["S", "4e", 0, 0.8607, 0.25], ["S", "8f", 0.132, 0.4512, 0.3873]], "relaxed_in": "r²SCAN", "starting_structure": "a calculated one from the Materials Project"}, "ground_state": {"method": "r²SCAN", "program": "our DFT code", "energy_above_hull_meV_per_atom": 98, "magnetic_order": "none"}, "notes_on_the_results": {"notes": ["Part of C 2p lies far down, among the s bands, which pull its lower mark down to −13.1 eV, and can pull its centre too, which comes out at −7.52 eV, so neither is given as a value."]}, "run_times": {"this_property": ["Our DFT code, r²SCAN single point with density of states (12 atoms, 75 k-points, 847-point k-mesh for the density of states): 23 s on 16 vCPUs (AMD EPYC)."]}}